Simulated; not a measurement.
{"film": "amorphous In–Zn oxide (In:Zn = 2:1)", "defect": "one H in an oxygen vacancy", "series": "Single H atoms in oxygen vacancies in amorphous In–Zn oxide (In:Zn = 2:1), from site to site", "method": "Plane-wave PAW DFT in our DFT code, at the one k-point (¼, ¼, ¼) and at the film's own fixed lattice. r²SCAN found the structures, with the middle of a smooth cutoff at 330 eV in the searches and then at 540 eV. HSE06, DD-PBE0 and HISS are single points at those structures, at 510 eV. DD-PBE0 has 1/ε∞ = 0.246 of exact exchange, by the film's calculated ε∞, and HISS is a double range-separated hybrid. An even number of electrons was relaxed without spin, and then tested for a lower magnetic state in r²SCAN, but in the hybrids only at saddles with a narrow gap. \"HSE06, relaxed\" is no single point, but has each structure converged again in HSE06. At each charge DFT relaxed starting structures about the site, and for a full shell that stayed there a learned potential proposed more. The lowest form at the site was taken, which needn't be the lowest in the cell. Where hops were searched, it then settled, step by step, into any lower minimum that it reaches with its electrons kept, either over less than 0.2 eV or, if that minimum is no hop away, by a way no higher than its lowest hop. Values are for the settled form unless they say otherwise. Only forms with the H on metal were searched, and a hydroxyl beside trapped electrons may lie lower. Further electrons count as the defect's if a metal within 4.2 Å of the H has a good share of them, so their trap may be a new bond beside it. Some starts at −1 moved metals or an O by 1 to 3 Å to make room for one, and how fast such a form arises is unknown. The learned potential followed up only the first round of those starts, and only where that gave a new or lower form. A formation energy has the Fermi level at the conduction edge, counts O from ½O₂ and H from ½H₂ at rest, and has Kumagai and Oba's correction for a charge's images. A level (q/q′) is the Fermi level at which those charges tie. Levels are counted from the same method's conduction edge in the perfect cell, with its atoms at rest, so a negative one is in the gap and a positive one in the band. That edge is at Γ, from a 2×2×2 mesh. Electrons that spread over more than a quarter of the atoms are the band's, and give no value. Atoms' shares and charges, lengths and harmonic wavenumbers are r²SCAN's. A free energy adds the ideal gas and three modes for each atom that comes or goes, and no other change in the film's vibrations or edges. To see whether the glass itself had relaxed, each full shell's form was undone, with any missing O put back in the best of up to 25 holes. A form one hop away wasn't, and may include such a gain. It's the end of one of the lowest few hops, and others may end lower. In, Ga and Zn count as bonded to O within 2.65, 2.35 and 2.5 Å, and to H within 2.45, 2.2 and 2.25. A bond to O is broken or made if it passes that by 0.15 Å on both sides. Coordinates are in Å from the O, the vacant site, the H or the middle of two H.", "film's_making": "The film is modelled by 8 cubic, periodic and stoichiometric cells of 168 atoms, with no surface and no hydrogen of their own. A learned potential cooled each from a melt, at 30 K/ps from 1,900 to 700 K, at no pressure. Most compositions were cooled more slowly, but those like this one then tend to crystallise. r²SCAN relaxed the cells to zero pressure, though a cube keeps a shear stress of about 1 GPa, and aged them: it put a vacancy (neutral, and +2) or a proton at each O, or a hydride beside each metal atom, relaxed, undid that and relaxed again, and kept any form that was over 0.04 eV lower with no O–O or metal–metal bond. A wider search can still find lower ones. A sputtered or ALD film isn't made so, and its structure may differ.", "known_errors": "At 34 sites r²SCAN's search was repeated with twice the effort and another seed. Of their 60 forms, 49 kept their energy within 0.05 eV. Seven came out lower, by up to 0.4 eV (about 30% of r²SCAN's gap), and four higher, by up to 0.75. Forms in five compositions were relaxed again in cells eight times as large, in r²SCAN at the lower cutoff and with no new search. Some bare vacancies then gave their electrons to the band, and fell by 0.4 to 1.5 eV (30% of r²SCAN's gap or more), so the small cell can hold forms that a film wouldn't. They were all three neutral ones whose filled level lay within 0.3 eV of the conduction edge, three of 13 from there to 0.7, and seven of nine at +1 within 0.6, but none of 13 deeper forms. With electrons kept at the defect, 39 levels moved by 0.05 eV (root mean square; 4% of that gap), and 81 formation energies by 0.06, but 20 others, in which more than five atoms move over 0.5 Å, by 0.18 (15%). At the same structures, 16 r²SCAN levels differed in VASP by 0.04 eV, and 40 formation energies by 0.07 (root mean squares; 3 and 5% of the gap). From each method's conduction edge, 29 levels lay on average 0.57 eV higher in r²SCAN than in the RPA with G₀W₀'s edge, and 0.40 higher in HSE06 (19 and 14% of G₀W₀'s gap). DD-PBE0's and HISS's differed from the RPA's by 2 and 5% of it (root mean squares), though their gaps are 17% wider. Those tests were made before starts that rearrange the film were added at −1. With about twice the starts, that form's energy then stayed within 0.05 eV at 11 of 16 sites, fell at two, by up to 0.7 eV (about half of r²SCAN's gap), and rose at three, by up to 0.5. In cells eight times as large, 20 forms with two electrons trapped beside one H were relaxed again too. Five of the nine whose filled level lay over r²SCAN's conduction edge or within 0.3 eV of it gave them to the band, but none of 11 deeper ones. With their electrons kept, their levels moved by 0.05 eV (root mean square; 3% of r²SCAN's gap). ", "lab_check": "We found no measured thermodynamic level or formation energy of this defect in an amorphous film, so those and their trends with composition are unchecked. In crystalline ZnO, r²SCAN makes H on an O site a shallow donor, as is observed. Five of hydrogen's harmonic wavenumbers in crystalline ZnO and In₂O₃ were 5.3% from measured ones in r²SCAN (root mean square, with the stretches' anharmonicity taken out), which just misses our bar of 5%. This defect's two were 8% low and 5% high. HSE06's gap of amorphous InGaZnO₄ is 21% under measured ones, and DD-PBE0's and HISS's are 8 to 9% over.", "cell": {"atoms": "In48 Zn24 O96", "side_Å": 13.02, "film's_density_g/cm³": 6.48}, "site": "cell 4, site 82 (In2Zn2), an O that was chosen at random, apart from its cell's others", "that_O_in_the_perfect_film": {"its_metals_(and_how_many_O_each_has)": "Zn at 2.07 Å (4 O), Zn at 2.10 Å (5 O), In at 2.17 Å (6 O), In at 2.32 Å (6 O)", "Bader_charge_e": -1.29, "electron's_potential_energy_over_the_mean_at_O_eV": 0.24, "atoms_within_3.5_Å_xyz": "O 0.00 0.00 0.00; Zn 0.10 1.36 1.57; Zn -0.43 1.62 -1.26; In 2.10 -0.54 -0.07; In -1.65 -1.04 1.26; O 0.31 2.75 0.20; O -1.85 1.00 1.94; In -1.56 -1.68 -1.83; O 2.08 -0.30 2.10; O -1.41 -2.70 -0.02; O -1.70 0.24 -2.54; O 1.59 -2.70 -0.47; O 1.07 1.64 -2.68; O -0.32 -2.05 2.73; O 3.12 1.45 -0.60"}, "cell's_gap_eV": {"r²SCAN": 0.88, "HSE06": 1.9, "DD-PBE0": 2.55, "HISS": 2.79, "HSE06, relaxed": 1.97}, "calculated_static_permittivity_in_the_correction": 14.2, "charges": [{"charge": "+1", "starting_structures": "28", "hydrogen_is": "H on metal", "hydrogen": [{"nearest_O_Å": 2.621, "its_metals": "In at 1.86 Å (5 O), Zn at 2.14 Å (4 O)", "Bader_charge_e": -0.46}], "from_the_chosen_site_Å": 0.58, "film's_change": {"furthest_move": "In by 0.26 Å"}, "atoms_within_3.5_Å_xyz": "H 0.00 0.00 0.00; In 1.77 -0.50 0.25; Zn -0.81 1.73 -0.97; Zn -0.18 1.29 2.16; O -0.10 2.53 0.67; O 1.48 -0.16 2.44; O -2.00 0.26 -2.06; O 1.21 -2.70 -0.11; O 0.71 1.72 -2.34; In -1.96 -1.73 -1.55; O -1.68 -2.53 0.34; In -2.27 -1.17 1.78; O 2.75 1.48 -0.25; O -2.13 0.86 2.30; O 2.69 -0.79 -1.68", "H's_wavenumbers_cm⁻¹": [1276, 710, 576], "formation_energy_eV": {"r²SCAN": 2.52, "HSE06": 2.38, "DD-PBE0": 2.67, "HISS": 2.87, "HSE06, relaxed": 2.43}, "of_which_the_images'_correction_in_r²SCAN_eV": 0.08, "to_add_for_a_free_energy_eV": {"for its O, against 0.2 bar of O₂": {"100 °C": -0.37}, "for its H, against 0.05 bar of H₂": {"100 °C": 0.27, "250 °C": 0.39}, "note": "Those two gases can't be in equilibrium together. In H₂, water sets a far lower potential for O, which wasn't calculated."}}, {"charge": "0", "starting_structures": "2, of which 2 gave electrons to the conduction band", "no_form": "r²SCAN found none here, and the hybrids weren't tried."}, {"charge": "−1", "starting_structures": "82, of which 66 gave electrons to the conduction band and 5 trapped their charge elsewhere in the film", "hydrogen_is": "H on metal", "hydrogen": [{"nearest_O_Å": 2.363, "its_metals": "Zn at 1.66 Å (3 O), In at 1.85 Å (5 O)", "Bader_charge_e": -0.42}], "trapped_electrons": {"of_the_highest_filled_level": "In with 4 O has 18% (and gains 0.71 e), In with 4 O has 11% (and gains 0.41 e)", "closest_of_those_metals": "In–In at 3.25 Å, against 3.74 in the perfect film"}, "from_the_chosen_site_Å": 1.15, "film's_change": {"furthest_move": "O by 2.41 Å", "move_over_0.5_Å": "1 O", "bonds_broken": "2 In–O", "bonds_made": "2 In–O"}, "atoms_within_3.5_Å_xyz": "H 0.00 0.00 0.00; Zn 0.07 1.56 0.57; In -1.64 -0.82 0.29; O 0.46 0.15 -2.31; O 2.23 -0.08 0.94; O -1.91 1.36 0.88; In 2.23 -0.29 -1.26; O -0.23 -1.91 1.73; O -1.25 -2.39 -1.11; O 0.36 2.82 -0.89; In 0.95 -0.27 2.91; Zn -0.52 1.84 -2.41; O 0.96 1.86 2.26; In -1.14 -1.28 -2.89; O 1.74 -2.46 -1.60", "H's_wavenumbers_cm⁻¹": [1489, 1272, 606], "trapped_electrons'_Kohn–Sham_level_eV": {"r²SCAN": -0.02, "HSE06": -0.55, "DD-PBE0": -1.17, "HISS": -1.02}, "formation_energy_eV": {"r²SCAN": 5.63, "HSE06": 5.34, "DD-PBE0": 5.05, "HISS": 5.38}, "of_which_the_images'_correction_in_r²SCAN_eV": 0.07, "to_add_for_a_free_energy_eV": {"for its O, against 0.2 bar of O₂": {"100 °C": -0.37}, "for its H, against 0.05 bar of H₂": {"100 °C": 0.32}, "note": "Those two gases can't be in equilibrium together. In H₂, water sets a far lower potential for O, which wasn't calculated."}}], "level_(+1/−1)_from_the_conduction_edge_eV": {"r²SCAN": 1.55, "HSE06": 1.48, "DD-PBE0": 1.19, "HISS": 1.26}, "stable_charge_at_the_conduction_edge,_before_any_hop": {"r²SCAN": "+1", "HSE06": "+1", "DD-PBE0": "+1", "HISS": "+1"}, "those_methods_agree_on_it": true, "formation_energy_of_this_site's_vacancy_with_no_H,_before_any_settling_elsewhere,_by_charge_eV": {"+2": {"r²SCAN": 2.16, "HSE06": 2.1, "DD-PBE0": 2.69, "HISS": 2.97, "HSE06, relaxed": 2.18}}, "energy_of_filling_it_from_H₂,_for_each_H,_with_electrons_at_the_conduction_edge_eV": {"from charge +2 to +1": {"r²SCAN": 0.36, "HSE06": 0.28, "DD-PBE0": -0.02, "HISS": -0.1, "HSE06, relaxed": 0.25}}, "notes": ["At charge −1, in r²SCAN, the highest filled level lies over the conduction edge or within 0.3 eV of it, so in a larger cell the band may take its electrons.", "At charge −1, relaxing in HSE06 led to another structure, with a move of 0.8 Å, so that has no value."], "note_on_the_runs": "A run of rough relaxations has up to four, with the time of all and the steps of the longest.", "run_times": ["rough r²SCAN relaxations of a search, in our DFT code, 34 runs (168 atoms): 55 to 2,568 s each on 4 vCPUs (AMD EPYC, Intel Xeon).", "relaxations with a learned potential, and not DFT, 2 runs (168 atoms): 7 to 8 s each on one shared H100.", "r²SCAN relaxation and single point, in our DFT code, 3 runs (168 atoms): 150 to 618 s each on 8 vCPUs (AMD EPYC, Intel Xeon).", "single points in HSE06, DD-PBE0, HISS, with the search for lower states, in our DFT code, 2 runs (168 atoms): 47 to 58 s each on one H100.", "HSE06 relaxation and single point, in our DFT code, 2 runs (168 atoms): 22 to 32 s each on one H100.", "r²SCAN force constants by finite differences, in our DFT code, 3 runs (168 atoms): 156 to 399 s each on 8 vCPUs (AMD EPYC).", "rough r²SCAN relaxations of a search, in our DFT code (168 atoms): 61 s on 8 vCPUs (AMD EPYC).", "the molecule O₂ in each method, in our DFT code (2 atoms): 246 s on 8 vCPUs (AMD EPYC).", "the molecule H₂ in each method, in our DFT code (2 atoms): 141 s on 8 vCPUs (AMD EPYC).", "single points in HSE06, DD-PBE0, HISS, with the search for lower states, in our DFT code (168 atoms): 42 s on one H200.", "HSE06 relaxation and single point, in our DFT code (168 atoms): 23 s on one H200.", "single points in r²SCAN, HSE06, DD-PBE0, HISS, with the search for lower states, in our DFT code (168 atoms): 123 s on one H200.", "single points in HSE06, with the search for lower states, in our DFT code (168 atoms): 38 s on one H200."]}